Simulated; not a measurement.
{"formula": "YCoPdSi2", "space_group": "I-4m2", "property": "relaxed structure and formation energy", "method": {"name": "r²SCAN", "program": "dft", "known_error": "On magnetic metals in our tests, it missed measured formation enthalpies by 0.08 eV per atom and volumes by 2% on average. Its competing phases and elements may have used any of our builds. Put on one zero, their energies agreed within 0.13 meV per atom in nine of ten, but about one magnetic run in fifty ended in another state."}, "notes": ["A learned potential took the relaxation's first steps, and DFT finished it. No distortion of lower symmetry was looked for, except any that an order of spins or orbitals brings, so the crystal may be unstable against one.", "The hull is built from a list of measured and predicted phases of these elements, in the same method. Most of those were relaxed by a learned potential and then loosely by DFT, which in a few left the potential's cell as it was.", "In our tests the cohesive energies of 22 transition metals missed by 0.4 eV per atom on average, and a compound carries its elements' errors in proportion.", "The states at the Fermi level are averaged over about 0.1 eV.", "Our list of phases has no other structure of this formula, so none was compared.", "r²SCAN puts the magnetic metals Cr, Fe and Co too low in energy beside many of their compounds, so one that has been made can seem unstable, most of all where that element is among its competing phases. In our tests, the formation energies of CoSb, Co₂P, Zr₂Co, HfCo₂, FeGe, FeSi and Cr₃Si lay about 0.1 to 0.2 eV per atom above measured ones, but those of Pt's alloys with Cr or Fe (CrPt₃, FePt, FePt₃ and Fe₃Pt) lay about as far below.", "r²SCAN can give a metal moments that are too large, or that the real one lacks, and can choose the wrong order."], "structure": {"cell": {"a": 4.032, "c": 9.833}, "sites": [["Y", "2a", 0, 0, 0], ["Co", "2c", 0, 0.5, 0.25], ["Pd", "2d", 0, 0.5, 0.75], ["Si", "4e", 0, 0, 0.3779]], "relaxed_in": "r²SCAN", "before_relaxation": {"source": "a calculated one from the Open Quantum Materials Database", "space_group": "I-4m2", "cell": {"a": 4.018, "c": 9.894}, "sites": [["Y", "2a", 0, 0, 0], ["Co", "2c", 0, 0.5, 0.25], ["Pd", "2d", 0, 0.5, 0.75], ["Si", "4e", 0, 0, 0.3795]]}}, "values": {"formation_energy_eV_per_atom": -0.843, "energy_above_hull_meV_per_atom": 25, "cohesive_energy_eV_per_atom": 5.3, "band_gap_eV": 0.0, "states_at_fermi_level_per_eV_per_atom": 0.42, "unenhanced_sommerfeld_coefficient_mJ_per_K2_per_mol_of_atoms": 0.99, "density_g_per_cm3": 6.45, "volume_Å3_per_atom": 15.98, "magnetic_order": "antiferromagnetic", "kind_of_order_is_decided_in_this_method": true, "net_moment_μB_per_formula_unit": 0.0, "dimensions_of_bonding": 3, "is_polar": false, "nearest_neighbours_Å": {"Co–Si": 2.38, "Pd–Si": 2.38, "Y–Si": 3.09}, "neighbours": {"Y": "8 Si at 3.09 Å, 4 Co at 3.18 Å and 4 Pd at 3.18 Å", "Co": "4 Si at 2.38 Å, 4 Pd at 2.85 Å and 4 Y at 3.18 Å", "Pd": "4 Si at 2.38 Å, 4 Co at 2.85 Å and 4 Y at 3.18 Å", "Si": "2 Co at 2.38 Å, 2 Pd at 2.38 Å, 1 Si at 2.40 Å and 4 Y at 3.09 Å"}, "lowest_mixture_of_other_formulas": [{"formula": "YCo2Si2", "space_group": "I4/mmm", "share_of_atoms": 0.5, "formation_energy_eV_per_atom": -0.76, "structure_is_from": "the Materials Project"}, {"formula": "YPd2Si2", "space_group": "I4/mmm", "share_of_atoms": 0.5, "formation_energy_eV_per_atom": -0.976, "structure_is_from": "the Materials Project"}], "energy_above_that_mixture_meV_per_atom": 25}, "notes_on_the_results": {"notes": ["The formation energy is relative to hcp Y (ferromagnetic in r²SCAN, unlike the real metal; the moments lower that metal by about 40 meV per Y atom), ferromagnetic fcc Co (lower in r²SCAN than its usual form), fcc Pd (ferromagnetic in r²SCAN, unlike the real metal; the moments lower that metal by about 10 meV per Pd atom) and diamond Si."]}, "run_times": {"relaxation_and_ground_state": ["The learned potential PET-OMat, first guess at the structure, which DFT may not use (5 atoms): 7 s on 4 vCPUs (Intel Xeon).", "r²SCAN single point, 7 runs: from 5 s (5 atoms, 576 k-points, light settings) to 31 s (10 atoms, 288 k-points, spin-polarised, light settings) on 4 vCPUs (AMD EPYC), summing to 1.9 min.", "r²SCAN single point, 3 runs (spin-polarised): from 13 s (10 atoms, 288 k-points, light settings) to 21 s (10 atoms, 576 k-points) on 16 vCPUs (AMD EPYC), summing to 51 s.", "r²SCAN relaxation (5 atoms, 512 k-points, spin-polarised, 6 steps): 40 s on 4 vCPUs (AMD EPYC).", "r²SCAN relaxation, 2 runs (spin-polarised, 5 steps): 14 s (5 atoms, 1,125 k-points) and 19 s (10 atoms, 240 k-points) on 16 vCPUs (AMD EPYC).", "r²SCAN single point with band energies (10 atoms, 576 k-points, bands at 240 k-points, spin-polarised): 33 s on 16 vCPUs (AMD EPYC).", "Together these used 42 vCPU-minutes."]}}